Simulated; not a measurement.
{"formula": "Y2IrAuIn4", "space_group": "Amm2", "property": "Mössbauer parameters", "of": {"nucleus": "197Au"}, "method": {"name": "r²SCAN", "program": "dft", "known_error": "Those of linear gold(I) were 11 to 38% too small, and those of square-planar gold(III) up to 1.9 mm/s off, most of all where the measured one is near zero."}, "notes": ["Spin–orbit coupling is left out, which can move the gradients at and beside Ir, Au and In. In our tests it moved some heavy elements' by next to nothing, and Bi's in Bi₂Se₃ by over half.", "The line was fitted to shifts from −1.47 to +2.45 mm/s, so one outside that range may be further off."], "structure": {"cell": {"a": 7.554, "b": 4.447, "c": 10.605}, "sites": [["Y", "2a", 0, 0, 0], ["Y", "2b", 0.5, 0, 0.1488], ["Ir", "2a", 0, 0, 0.2863], ["Au", "2b", 0.5, 0, 0.8615], ["In", "4c", 0.1954, 0, 0.7106], ["In", "4c", 0.2945, 0, 0.4373]], "relaxed_in": "r²SCAN", "starting_structure": "a calculated one from the Open Quantum Materials Database"}, "values": {"sites": {"Au": {"isomer_shift_mm_per_s": null, "quadrupole_splitting_mm_per_s": 1.52, "Vzz_1e21_V_per_m2": 13.7, "asymmetry": 0.54, "Vzz_axis": "along a"}}}, "ground_state": {"method": "r²SCAN", "program": "dft", "energy_above_hull_meV_per_atom": 20, "magnetic_order": "none"}, "notes_on_the_results": {"notes": ["The parameters are for atoms at rest. Velocities are for the γ ray of 77.3 keV. The splitting has the sign of eQVzz, for the ground level's tabulated quadrupole moment Q of +547 mb (Stone, IAEA, INDC(NDS)-0833, 2021).", "At Au the isomer shift comes out as +4.12 mm/s.", "By Löwdin's projections in the DFT code, Au's d orbitals hold 9.56 electrons, and dxy + dx²−y² − (dxz + dyz)/2 − dz² is 0.00, with z along the axis of Vzz. These counts move charge from anions to cations, so they compare only between sites with like neighbours, and to about 0.03 electron. A positive imbalance makes Vzz more positive, but uneven p orbitals, which aren't counted, often outweigh it.", "The isomer shift is against a source in Pt, from the density at the nucleus by a straight line that is fitted to the measured shifts of 12 sites. It misses those by nearly a fifth of their range, so the shift isn't given as a value."]}, "run_times": {"this_property": ["r²SCAN single point with electric field gradients (8 atoms, 2,240 k-points): 2.2 min on 4 vCPUs (Intel Xeon).", "r²SCAN single point with electric field gradients on a coarser k-mesh as a check (8 atoms, 1,080 k-points): 43 s on 4 vCPUs (Intel Xeon).", "r²SCAN single point (8 atoms, 540 k-points): 50 s on 4 vCPUs (AMD EPYC).", "Together these used 15 vCPU-minutes."]}}